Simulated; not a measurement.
{"formula": "Sr2CeMnO6", "space_group": "P2_1/c", "property": "relaxed structure and formation energy", "method": {"name": "r²SCAN+U (U = 1 eV on Ce and 1.7 eV on Mn)", "program": "dft", "known_error": "On oxides and halides of Ce and uranium in our tests, it missed measured formation enthalpies by 0.04 eV per atom on average."}, "notes": ["A learned potential took the relaxation's first steps, and DFT finished it. No distortion of lower symmetry was looked for, except any that an order of spins or orbitals brings, so the crystal may be unstable against one.", "The hull is built from a list of measured and predicted phases of these elements, in the same method. Most of those were relaxed by a learned potential and then loosely by DFT, which in a few left the potential's cell as it was.", "The energies of the metals with a U, and of O₂, F₂ and Cl₂, each have a shift that is fitted to measured formation enthalpies.", "A label such as O1 counts that element's sites, in the structure's order.", "Through its 9 O, Sr shares faces with 1 Ce and 1 Mn, edges with 6 Sr, 3 Ce and 3 Mn, and corners with 6 Sr. Through its 6 O, Ce shares faces with 2 Sr, edges with 6 Sr, and corners with 6 Mn. Through its 6 O, Mn shares faces with 2 Sr, edges with 6 Sr, and corners with 6 Ce.", "The formation energy is relative to fcc Sr (ferromagnetic in r²SCAN, unlike the real metal; the moments lower that metal by about 8 meV per Sr atom), Ce's fitted energy, Mn's fitted energy and O₂'s fitted energy.", "Our list of phases has no other structure of this formula, so none was compared.", "In our tests on oxides, the gap in r²SCAN with a U missed measured ones by 0.5 eV on average, and was about as often too wide as too narrow.", "r²SCAN+U can choose the wrong magnetic order, or give one to a crystal that really has none."], "values": {"formation_energy_eV_per_atom": -3.001, "energy_above_hull_meV_per_atom": 47, "band_gap_eV": 2.57, "gap_is_direct": false, "least_direct_gap_eV": 2.63, "density_g_per_cm3": 5.76, "volume_Å3_per_atom": 13.43, "magnetic_order": "antiferromagnetic", "kind_of_order_is_decided_in_this_method": true, "net_moment_μB_per_formula_unit": 0.0, "dimensions_of_bonding": 3, "is_polar": false, "nearest_neighbours_Å": {"Mn–O": 1.92, "Ce–O": 2.21, "Sr–O": 2.56}, "neighbours": {"Sr": "9 O at 2.56 to 3.10 Å [2 more O at 3.22 to 3.29 Å]", "Ce": "6 O at 2.21 Å [CeO₆ octahedron]", "Mn": "6 O at 1.92 Å [MnO₆ octahedron]", "O1": "1 Mn at 1.92 Å, 1 Ce at 2.21 Å and 3 Sr (1 at 2.56, 1 at 2.71 and 1 at 3.10 Å)", "O2": "1 Mn at 1.92 Å, 1 Ce at 2.21 Å and 3 Sr (1 at 2.59, 1 at 2.75 and 1 at 2.93 Å)", "O3": "1 Mn at 1.92 Å, 1 Ce at 2.21 Å and 3 Sr (1 at 2.57, 1 at 2.78 and 1 at 2.86 Å)"}, "shortest_distances_of_other_pairs_Å": {"Sr–Mn": 3.4, "Sr–Ce": 3.41}, "lowest_mixture_of_other_formulas": [{"formula": "Sr2MnO4", "space_group": "I4/mmm", "share_of_atoms": 0.7, "formation_energy_eV_per_atom": -2.74, "structure_is_from": "the Materials Project"}, {"formula": "CeO2", "space_group": "Fm-3m", "share_of_atoms": 0.3, "formation_energy_eV_per_atom": -3.768, "structure_is_from": "the Materials Project"}], "energy_above_that_mixture_meV_per_atom": 47}, "structure": {"cell": {"a": 5.761, "b": 5.744, "c": 9.921, "beta": 125.07}, "sites": [["Sr", "4e", 0.258, 0.0241, 0.7519], ["Ce", "2a", 0, 0, 0], ["Mn", "2d", 0.5, 0, 0.5], ["O", "4e", 0.2046, 0.0108, 0.2687], ["O", "4e", 0.2766, 0.7059, 0.0341], ["O", "4e", 0.3311, 0.2393, 0.034]], "relaxed_in": "r²SCAN+U (U = 1 eV on Ce and 1.7 eV on Mn)", "before_relaxation": {"source": "a calculated one from the Alexandria database", "space_group": "P2_1/c", "cell": {"a": 5.809, "b": 5.812, "c": 10.015, "beta": 125.03}, "sites": [["Sr", "4e", 0.2586, 0.027, 0.7517], ["Ce", "2a", 0, 0, 0], ["Mn", "2d", 0.5, 0, 0.5], ["O", "4e", 0.2002, 0.0131, 0.2671], ["O", "4e", 0.2742, 0.7055, 0.0355], ["O", "4e", 0.3331, 0.236, 0.0357]]}}, "notes_on_the_results": {"notes": ["The relaxed crystal is itself among the listed phases, one from Alexandria.", "Occupations of the f and d shells' natural orbitals, out of 1 for each spin, with U = 1 eV on Ce and 1.7 eV on Mn: Ce, 0.11 × 2, 0.10, 0.05 × 3, 0.00 in both spins; Mn, majority 0.99 × 3, 0.49 × 2 and minority 0.32 × 2, 0.12 × 3.", "The band gap is indirect, from Γ to the zone-boundary point k = (0.5, 0, 0). The least direct gap lies at a point near k = (0.23, 0.03, −0.27). Here k is in the reciprocal axes of the conventional cell."]}, "run_times": {"relaxation_and_ground_state": ["The learned potential PET-OMat, first guess at the structure, which DFT may not use (20 atoms): 7 s on 4 vCPUs (Intel Xeon).", "r²SCAN+U single point, 6 runs (20 atoms): from 29 s (36 k-points, spin-polarised, light settings) to 4.5 min (150 k-points, spin-polarised) on 4 vCPUs, summing to 7.3 min.", "r²SCAN+U single point, 8 runs (spin-polarised): from 7 s (20 atoms, 36 k-points, light settings) to 35 s (20 atoms, 150 k-points) on 16 vCPUs, summing to 2.8 min.", "r²SCAN+U relaxation (20 atoms, 36 k-points, spin-polarised, 5 steps): 2.5 min on 4 vCPUs (Intel Xeon 6975P-C).", "r²SCAN+U single point with band energies (20 atoms, 150 k-points, bands at 147 k-points, spin-polarised): 14 s on one H100 GPU.", "r²SCAN+U single point with band energies (20 atoms, 150 k-points, bands at 74 k-points, spin-polarised): 1.8 min on 16 vCPUs (Intel Xeon).", "r²SCAN+U single point with band energies (20 atoms, 150 k-points, bands at 15 k-points, spin-polarised): 4.7 min on 4 vCPUs (AMD EPYC 7R43).", "Together these used 2.2 vCPU-hours and 14 s of an H100."]}}